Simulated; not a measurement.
{"formula": "AsTe", "space_group": "P-3m1", "property": "Seebeck coefficient against doping and temperature", "of": {"carriers": "electrons"}, "method": {"name": "Boltzmann equation at a constant relaxation time, on r²SCAN's bands with spin–orbit coupling and without rVV10", "program": "The DFT code and BoltzTraP2 26.3.1", "known_error": "In our tests on six undoped semimetals at 300 K, it had the wrong sign in four, and missed the measured coefficients by 9 to 177 μV/K. In later tests with the DFT code on ScAs and WSi₂, whose bands overlap by over 1 eV, it had the right signs, and missed their small coefficients by up to 7 μV/K. In our tests on 18 doped crystals with gaps under 1 eV in r²SCAN, it missed 76 measured coefficients by 24 μV/K in the median, and nine in ten by under 100. Our checks add no k-points between the lines that a note describes, so a value can occasionally be off by several times what they show, above all where many bands cross near an edge, as in a supercell."}, "notes": ["Each mass is that of one parabolic band with as many electrons and the same conductivity or Seebeck coefficient. Those are of the electrons alone, and count the undoped crystal's own among them.", "The values without an axis are for grains of all orientations side by side.", "While one sign of carrier conducts, the coefficient depends on how the relaxation time changes with energy, and not on its length. The second set of values has scattering in proportion to the density of states, which in doped crystals missed measurements by more, nearly always falling short, and sometimes had the wrong sign. Among undoped semimetals it had the measured sign in CoSi, NbP, NbAs, TaAs and ScAs, but on r²SCAN's bands not in Fe₂VAl.", "Doping only moves the Fermi level in the static crystal's bands, which is crude at 10²¹ per cm³. Phonon drag and polarons are left out, and whether the crystal can be so doped or so heated isn't calculated."], "caution": "Some of these results are doubtful; see the notes after them.", "structure": {"cell": {"a": 4.015, "c": 22.981}, "sites": [["As", "2c", 0, 0, 0.1373], ["As", "2d", "1/3", "2/3", 0.2993], ["As", "2d", "1/3", "2/3", 0.5265], ["Te", "2c", 0, 0, 0.369], ["Te", "2d", "1/3", "2/3", 0.0676], ["Te", "2d", "1/3", "2/3", 0.7819]], "relaxed_in": "r²SCAN+rVV10", "starting_structure": "a guess, made by putting other elements into another crystal's structure, and relaxing or resizing it with learned potentials"}, "values": {"net_doping_per_cm3": [1e+18, 1e+19, 1e+20, 1e+21], "seebeck_coefficient_microvolt_per_K": {"300 K": [-44, -73, -112, -43], "600 K": [-25, -34, -94, -79], "900 K": [-40, -44, -82, -108]}, "seebeck_coefficient_with_scattering_by_density_of_states_microvolt_per_K": {"300 K": [29, 14, -69, 25], "600 K": [11, 6, -38, 13], "900 K": [1, 0, -17, -8]}, "seebeck_coefficient_by_axis_microvolt_per_K": {"a": {"300 K": [-41, -72, -115, -40], "600 K": [-27, -36, -96, -74], "900 K": [-40, -45, -81, -100]}, "c": {"300 K": [-58, -83, -99, null], "600 K": [-14, -23, -85, null], "900 K": [null, null, null, null]}}, "conductivity_over_relaxation_time_1e18_per_ohm_m_s": {"300 K": [5.4, 5.7, 13, 77], "600 K": [13, 13, 16, 71], "900 K": [19, 20, 21, 65]}, "conductivity_over_relaxation_time_by_axis_1e18_per_ohm_m_s": {"a": {"300 K": [6.9, 7.2, 16, 100], "600 K": [16, 16, 20, 91], "900 K": [25, 25, 27, 82]}, "c": {"300 K": [2.4, 2.6, 5.8, null], "600 K": [5.4, 5.4, 6.5, null], "900 K": [8.6, 8.7, 9.3, null]}}, "undoped_seebeck_coefficient_microvolt_per_K": {"300 K": -40, "600 K": -24, "900 K": -39}, "undoped_seebeck_coefficient_with_scattering_by_density_of_states_microvolt_per_K": {"300 K": 31, "600 K": 11, "900 K": 2}, "undoped_seebeck_coefficient_by_axis_microvolt_per_K": {"a": {"300 K": -38, "600 K": -26, "900 K": -40}, "c": {"300 K": -55, "600 K": -13, "900 K": null}}, "undoped_conductivity_over_relaxation_time_1e18_per_ohm_m_s": {"300 K": 5.4, "600 K": 13, "900 K": 19}, "undoped_conductivity_over_relaxation_time_by_axis_1e18_per_ohm_m_s": {"a": {"300 K": 6.9, "600 K": 16, "900 K": 25}, "c": {"300 K": 2.4, "600 K": 5.4, "900 K": 8.6}}, "undoped_carriers_of_each_sign_per_cm3": {"300 K": 2e+19, "600 K": 6.1e+19, "900 K": 1.2e+20}, "fermi_level_above_the_conduction_band_bottom_eV": {"300 K": [0.0, 0.0, 0.05, 0.29], "600 K": [-0.02, -0.01, 0.03, 0.26], "900 K": [-0.03, -0.02, 0.01, 0.23]}, "conductivity_mass_in_electron_masses": {"300 K": [0.2, 0.2, 0.23, 0.36], "600 K": [0.27, 0.28, 0.29, 0.4], "900 K": [0.33, 0.33, 0.34, 0.44]}, "seebeck_mass_in_electron_masses": {"300 K": [1.1, 1.1, 1.1, 1.4], "600 K": [1.0, 1.0, 1.0, 1.4], "900 K": [1.1, 1.1, 1.1, 1.4]}, "highest_power_factor_over_relaxation_time_1e10_W_per_m_K2_s": {"300 K": 16, "600 K": 45, "900 K": 76}, "doping_at_that_power_factor_per_cm3": {"300 K": 1e+20, "600 K": 1e+21, "900 K": 1e+21}, "seebeck_coefficient_at_that_power_factor_microvolt_per_K": {"300 K": -112, "600 K": -79, "900 K": -108}, "with_a_coefficient_of_at_least_100_microvolt_per_K": {"highest_power_factor_over_relaxation_time_1e10_W_per_m_K2_s": {"600 K": 32}, "doping_at_that_power_factor_per_cm3": {"600 K": 4e+20}, "seebeck_coefficient_at_that_power_factor_microvolt_per_K": {"600 K": -100}}, "overlap_of_these_bands_eV": 0.03}, "ground_state": {"method": "r²SCAN+rVV10", "program": "dft", "energy_above_hull_meV_per_atom": 37, "magnetic_order": "none"}, "notes_on_the_results": {"notes": ["The undoped crystal's own electrons and holes change the coefficient by 10 μV/K or more up to 10²⁰ per cm³ at 300 K, up to 10²⁰ at 600 K and up to 10²⁰ at 900 K, and the second set's often at heavier doping and lower temperature too. Those values hang on the overlap, and on giving electrons and holes the same relaxation time. r²SCAN can close a real gap.", "The bands have an overlap of 0.03 eV, against an overlap of 0.31 eV without spin–orbit coupling. A narrow gap or an overlap can change much with the method, and these results with it.", "The sums count the calculated bands' states within 1.2 eV of the band edges, with BoltzTraP2's limit on the Fermi function's argument (fd._FD_XMAX) set to 60. For the second set, our script finds the mean squared velocity at each energy in bins of 0.005 meV, on up to eight randomly shifted k-meshes.", "BoltzTraP2 interpolated the bands from 2,071 k-points that symmetry leaves distinct, and misses further points near the edges by about 2 meV. The crystal's lattice planes lie up to 23.0 Å apart, so each k-point near a band edge was put on a line of 16 across the zone, at right angles to those planes. As a check, the sums were repeated with lines of half as many, and with a Fourier series that is smoother from one line to the next, and on a coarser mesh of the interpolated bands, each time with other random shifts. That changes the given tables of Seebeck coefficients and conductivities by 5% or less, with a coefficient's size taken as at least 86 μV/K and at most 500. Any that it changes by over 5%, or doesn't give, is null, as is an axis's coefficient wherever its conductivity is. So is any mass or power factor that rests on one, or itself changes by over 10%, or whose best doping isn't settled.", "If the real crystal has a gap, even HSE06 may leave it too narrow or closed, since the structure was relaxed without one, which can move the bonds that set it.", "The undoped values hang on the overlap, and the coefficient above all on the assumption that electrons and holes have the same relaxation time. At 300, 600 and 900 K the two sets disagree even in its sign, so the bands alone don't settle it.", "The highest power factor is sought among the dopings of 10¹⁷ to 10²¹ per cm³ that give the coefficient the carriers' own sign, and leave the Fermi level within 0.5 eV of the overlap. At 600 and 900 K it is still rising at one of those limits. At 600 K its coefficient is under 100 μV/K in size, so the carriers' own conduction of heat would leave a poor thermoelectric."]}, "run_times": {"this_property": ["r²SCAN single point, 2 runs (12 atoms): 6 s (36 k-points) and 20 s (288 k-points) on 4 vCPUs (AMD EPYC).", "r²SCAN single point with band energies, 4 runs (12 atoms, 200 k-points): from 8 s (bands at 46 k-points) to 23 s (bands at 331 k-points) on 16 vCPUs (AMD EPYC), summing to 58 s.", "r²SCAN+SOC single point with band energies, 4 runs (12 atoms, 200 k-points): from 25 s (bands at 19 k-points) to 85 s (bands at 156 k-points) on 16 vCPUs (AMD EPYC), summing to 4.0 min.", "r²SCAN+SOC single point with band energies, 9 runs (12 atoms, 200 k-points): from 2.0 min to 4.6 min (both of those: bands at 186 k-points) on 16 vCPUs (Intel Xeon), summing to 28 min.", "BoltzTraP2, band interpolation and Boltzmann transport, 4 runs (12 atoms, 14 bands): from 35 s (1,043 irreducible k-points) to 2.1 min (2,071 irreducible k-points) on 4 vCPUs, summing to 6.1 min.", "Together these used 9.2 vCPU-hours."]}}